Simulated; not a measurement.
{"formula": "Ba2Mg12Ga7", "space_group": "P-3", "property": "electric field gradients and quadrupole couplings", "method": {"name": "r²SCAN", "program": "dft", "known_error": "In our tests on 74 crystals, 83 quadrupole couplings of various elements lay typically 10% from the measured ones, and within 25% four times in five, though small ones can be far off."}, "notes": ["The gradients are for atoms at rest. Vzz is the tensor's principal value of largest size. A coupling is the size of eQVzz/h, for the isotope's tabulated quadrupole moment Q (Stone, IAEA, INDC(NDS)-0833, 2021). A site's number counts its element's sites in the structure's order."], "caution": "Some of these results are doubtful; see the notes after them.", "structure": {"cell": {"a": 11.244, "c": 4.473}, "sites": [["Ba", "2d", "1/3", "2/3", 0.2461], ["Mg", "6g", 0.0491, 0.4291, 0.7491], ["Mg", "6g", 0.1174, 0.2624, 0.2504], ["Ga", "1a", 0, 0, 0], ["Ga", "6g", 0.1151, 0.7083, 0.7479]], "relaxed_in": "r²SCAN", "starting_structure": "a calculated one from the Alexandria database"}, "values": {"sites": {"Ba": {"Vzz_1e21_V_per_m2": -4.1, "asymmetry": 0.0, "isotope": "137Ba", "quadrupole_coupling_size_MHz": 23.4, "highest_NQR_line_MHz": 11.7}, "Mg1": {"Vzz_1e21_V_per_m2": -0.21, "asymmetry": 0.53, "isotope": "25Mg", "quadrupole_coupling_size_MHz": 0.991, "highest_NQR_line_MHz": 0.283}, "Mg2": {"Vzz_1e21_V_per_m2": 1.0, "asymmetry": 0.59, "isotope": "25Mg", "quadrupole_coupling_size_MHz": 4.8, "highest_NQR_line_MHz": 1.36}, "Ga1": {"Vzz_1e21_V_per_m2": 7.35, "asymmetry": 0.0, "Vzz_axis": "along c", "isotope": "69Ga", "quadrupole_coupling_size_MHz": 30.4, "highest_NQR_line_MHz": 15.2}, "Ga2": {"Vzz_1e21_V_per_m2": 2.2, "asymmetry": 0.42, "Vzz_axis": "at 58° to its shortest bond (to Mg)", "isotope": "69Ga", "quadrupole_coupling_size_MHz": 9.11, "highest_NQR_line_MHz": 4.69}}}, "ground_state": {"method": "r²SCAN", "program": "dft", "energy_above_hull_meV_per_atom": 21, "magnetic_order": "none"}, "notes_on_the_results": {"notes": ["By Löwdin's projections, Ga1's p orbital along the axis of Vzz holds 0.96 electrons, and the two across it 1.12 each on average; Ga2's p orbital along the axis of Vzz holds 1.12 electrons, and the two across it 1.17 each on average. These counts move charge from anions to cations, so they compare only between sites with like neighbours, and to about 0.03 electron. In our tests an imbalance of under 0.2 electron followed the gradient poorly.", "At Ba, Mg1 and Mg2, a coarser mesh of k-points may change the gradient by up to a quarter, or by 0.04 × 10²¹ V/m² where it is small."]}, "run_times": {"this_property": ["r²SCAN single point with electric field gradients, 2 runs (21 atoms): 17 s (192 k-points) and 39 s (396 k-points) on 16 vCPUs (AMD EPYC).", "r²SCAN single point (21 atoms, 192 k-points): 17 s on 16 vCPUs (AMD EPYC).", "Together these used 19 vCPU-minutes."]}}